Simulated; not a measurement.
{"formula": "HgPoI", "space_group": "C2/m", "property": "refractive index and optical absorption", "method": {"name": "r²SCAN with spin–orbit coupling, by independent particles, with the shift that would give HSE06's gap without the coupling, and without excitons, local fields or phonons", "program": "dft", "known_error": "In our tests it missed 15 measured gaps of compounds of Tl, Pb or Bi by 0.4 eV on average, mostly too low, and eight refractive indices were 4% too high."}, "notes": ["Each transition is smeared by 0.1 eV, which limits how well an onset is placed.", "Local fields would lower the index and the absorption most for light polarised perpendicular to its layers. In our tests on four layered semiconductors, that index less the one within the layers was 0.2 to 0.6 too high, so a large birefringence may be half the real one, and a small one many times too small or of the wrong sign.", "The remaining notes are on the crystal's structure and ground state.", "Nearly all the compounds of Po from which the hull is built are copies of like elements' compounds, so a missing competing phase is likelier than usual.", "The ground state's two gaps alone don't show whether spin–orbit coupling has inverted the bands.", "Without spin–orbit coupling, the gap in r²SCAN+rVV10 of a compound of Pb, Bi or Po can be far wider than the real one, as it is in PbTe and Bi₂Te₃."], "values": {"refractive_index_at_long_wavelengths": 3.44, "electronic_permittivity": 11.9, "refractive_index_at_589_nm": 3.41, "refractive_index_at_589_nm_by_polarisation": {"along b": 2.74, "at 33° from c": 3.01, "at 39° from a": 4.43}, "birefringence_at_long_wavelengths": 1.086, "birefringence_at_589_nm": 1.692, "abbe_number": null, "onset_of_direct_absorption_at_1_per_μm_eV": 0.87, "onset_above_band_gap_eV": 0.2, "onset_of_direct_absorption_at_10_per_μm_eV": 1.22, "direct_absorption_at_589_nm_per_μm": 33, "efficiency_of_an_ideal_solar_cell_0.5_μm_thick_by_direct_absorption_percent": 18.7}, "structure": {"cell": {"a": 12.841, "b": 4.671, "c": 7.725, "beta": 96.09}, "sites": [["Hg", "4i", 0.0781, 0, 0.2828], ["Po", "4i", 0.3894, 0, 0.9199], ["I", "4i", 0.148, 0, 0.6479]], "relaxed_in": "r²SCAN+rVV10", "starting_structure": "a guess, made by putting other elements into another crystal's structure, with its cell estimated from like compounds, by learned potentials and a fit to DFT's volumes"}, "ground_state": {"method": "r²SCAN+rVV10", "program": "dft", "energy_above_hull_meV_per_atom": 33, "magnetic_order": "none"}, "notes_on_the_results": {"notes": ["Every transition is moved up by 0.33 eV, which without the coupling would make the least direct gap 1.02 eV, as in HSE06. The coupling narrows r²SCAN's least direct gap by 0.16 eV, to 0.54 eV, which the shift makes 0.87 eV. It narrows r²SCAN's band gap by 0.08 eV, and the same change turns the 0.75 eV in HSE06 into 0.67 eV.", "Some polarisation reaches 1 per μm at 0.87 eV, and at 1.02 eV all of them do, a spread of 0.15 eV. The first polarisation lies along b and the last at 25° from a, 90° apart.", "Up to 8 eV, the mean ε₂, smoothed by 0.1 eV, has peaks of 8.0 at 1.4 eV, 10 at 2.1 eV and 5.7 at 6.0 eV.", "Light of 589 nm lies above the direct gap, so the index there is the real part of a complex one, which we haven't tested and which can change fast with the wavelength. The mean index doesn't rise from 656 nm to 486, where it is 3.58 and 2.93, so it has no Abbe number.", "Sunlight (AM1.5G) offers 61.1 mA/cm² above the band gap of 0.67 eV, of which a film 500 nm thick on a mirror, with no reflection at its front, absorbs 52.1 by direct transitions. With only the radiative loss of a perfect absorber with that gap, a film's efficiency would be 18.7%.", "Without the coupling, by the same functional and shift, absorption would reach 1 per μm at 1.02 eV, which is 0.27 eV above its band gap of 0.75 eV; the spread between polarisations would be 0.71 eV; at 589 nm the absorption would be 15 per μm and the index 3.60; a film's efficiency would be 19.8%."]}, "run_times": {"this_property": ["r²SCAN single point, 2 runs (6 atoms): 10 s (45 k-points) and 36 s (192 k-points) on 4 vCPUs (Intel Xeon).", "r²SCAN single point with band energies (6 atoms, 108 k-points, bands at 166 k-points): 21 s on 16 vCPUs (Intel Xeon).", "r²SCAN single point with band energies, 3 runs (6 atoms, 108 k-points): from 19 s (bands at 11 k-points) to 25 s (bands at 37 k-points) on 4 vCPUs (Intel Xeon), summing to 68 s.", "HSE06 single point with band energies (6 atoms, 72 k-points, bands at 4 k-points): 37 s on 16 vCPUs (Intel Xeon).", "r²SCAN+SOC single point with band energies (6 atoms, 72 k-points, with a search for the band edges over many further k-points): 3.3 min on 16 vCPUs (Intel Xeon).", "r²SCAN+SOC ground state and band symmetries (6 atoms, 144 k-points): 87 s on 16 vCPUs (Intel Xeon).", "r²SCAN+SOC single point with independent-particle optics (6 atoms, 225 k-points, 1,800-point k-mesh for the optics, 80 empty bands): 19 min on 16 vCPUs (AMD EPYC).", "r²SCAN single point with independent-particle optics (6 atoms, 225 k-points, 1,800-point k-mesh for the optics, 40 empty bands): 60 s on 16 vCPUs (AMD EPYC).", "r²SCAN single point with independent-particle optics (6 atoms, 162 k-points, 40 empty bands, k·p interpolation between the k-points): 24 min on 4 vCPUs (Intel Xeon).", "Together these used 8.5 vCPU-hours."]}}